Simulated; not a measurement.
{"formula": "Cd2V2O7", "space_group": "P-1", "property": "Bader charges", "method": {"name": "r²SCAN, with Bader's analysis of the density", "program": "our DFT code", "known_error": "In our tests on over 100 crystals, our DFT code's and VASP's mean charges of an element differed by 0.01 e in the median, and by about 0.3 e at most, in perchlorates, where our DFT code's match a calculation with all the electrons."}, "notes": ["Sites are numbered by element in the order of the structure's list, and are given only where an element's atoms differ by 0.05 e or more.", "A Bader charge is not an oxidation state: in a salt it's usually smaller, and in an alloy it also counts how the atoms share the space.", "Our own script averages the atoms' charges, and gives any maximum of the density on a bond between two like atoms of a non-metal or metalloid to those atoms.", "The remaining notes are on the crystal's structure and ground state.", "A real form can lie above another if it is made at high pressure or temperature. DFT can also misrank two forms, as r²SCAN puts rutile above anatase, and hcp Co above bcc.", "In our tests on thirteen oxides of pentavalent V, the gap in r²SCAN was from 13% narrower than the measured one to 30% wider, and more often wider."], "values": {"mean_charges_e": {"Cd": 1.44, "V": 2.28, "O": -1.06}, "charges_of_unlike_sites_e": {"O1": -1.08, "O2": -1.07, "O3": -1.05, "O4": -0.98, "O5": -1.14, "O6": -1.02, "O7": -1.09}, "mean_basin_volumes_Å3": {"Cd": 14.3, "V": 7.2, "O": 14.0}}, "structure": {"cell": {"a": 6.591, "b": 6.902, "c": 7.009, "alpha": 83.19, "beta": 63.95, "gamma": 79.79}, "sites": [["Cd", "2i", 0.2421, 0.339, 0.3367], ["Cd", "2i", 0.2508, 0.968, 0.7436], ["V", "2i", 0.228, 0.4554, 0.8439], ["V", "2i", 0.2903, 0.8356, 0.2418], ["O", "2i", 0.0505, 0.4145, 0.1319], ["O", "2i", 0.1383, 0.9562, 0.1095], ["O", "2i", 0.1396, 0.6681, 0.4181], ["O", "2i", 0.2711, 0.2945, 0.666], ["O", "2i", 0.3447, 0.006, 0.3755], ["O", "2i", 0.3812, 0.6451, 0.7455], ["O", "2i", 0.4577, 0.29, 0.9342]], "relaxed_in": "r²SCAN", "starting_structure": "a measured one from the Crystallography Open Database"}, "ground_state": {"method": "r²SCAN", "program": "our DFT code", "energy_above_hull_meV_per_atom": 6, "magnetic_order": "none"}, "notes_on_the_results": {"notes": ["The remaining notes are on the crystal's structure and ground state.", "The crystal lies 6 meV per atom above another structure of this formula, one from the Materials Project in space group C2/m."]}, "run_times": {"this_property": ["Our DFT code, r²SCAN single point with Bader charges (22 atoms, 150 k-points): 22 s on 16 vCPUs (AMD EPYC)."]}}